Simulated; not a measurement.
{"formula": "La2Ni3PdSn4", "space_group": "P-4m2", "property": "Mössbauer parameters", "of": {"nucleus": "119Sn"}, "method": {"name": "r²SCAN", "program": "dft", "known_error": "In our tests its isomer shifts missed 27 measured ones by 0.12 mm/s on average, and its splittings were typically a quarter off, and too large for tin(II)."}, "notes": ["The parameters are for atoms at rest. Velocities are for the γ ray of 23.87 keV. The splitting has the sign of eQVzz, for the excited level's tabulated quadrupole moment Q of −132 mb (Stone, IAEA, INDC(NDS)-0833, 2021). A site's number counts its element's sites in the structure's order.", "The isomer shift is against CaSnO₃ or SnO₂, from the density at the nucleus by a straight line that is fitted to the measured shifts of 27 sites. How well it ranks similar crystals hasn't been tested.", "Spin–orbit coupling is left out, which can move the gradients at and beside Sn. In our tests it moved some heavy elements' by next to nothing, and Bi's in Bi₂Se₃ by over half."], "values": {"sites": {"Sn1": {"isomer_shift_mm_per_s": 1.72, "quadrupole_splitting_mm_per_s": 1.04, "Vzz_1e21_V_per_m2": -12.5, "asymmetry": 0, "Vzz_axis": "along c"}, "Sn2": {"isomer_shift_mm_per_s": 1.72, "quadrupole_splitting_mm_per_s": 1.08, "Vzz_1e21_V_per_m2": -13.0, "asymmetry": 0, "Vzz_axis": "along c"}, "Sn3": {"isomer_shift_mm_per_s": 1.71, "quadrupole_splitting_mm_per_s": 0.07, "Vzz_1e21_V_per_m2": -0.88, "asymmetry": 0.25, "Vzz_axis": "at right angles to c"}}, "mean_isomer_shift_mm_per_s": 1.72}, "structure": {"cell": {"a": 4.511, "c": 10.261}, "sites": [["La", "2g", 0, 0.5, 0.2451], ["Ni", "1a", 0, 0, 0], ["Ni", "2g", 0, 0.5, 0.6224], ["Pd", "1b", 0.5, 0.5, 0], ["Sn", "1c", 0.5, 0.5, 0.5], ["Sn", "1d", 0, 0, 0.5], ["Sn", "2g", 0, 0.5, 0.8681]], "relaxed_in": "r²SCAN", "starting_structure": "a calculated one from the Alexandria database"}, "ground_state": {"method": "r²SCAN", "program": "dft", "energy_above_hull_meV_per_atom": 12, "magnetic_order": "none"}, "notes_on_the_results": {"notes": ["By Löwdin's projections, Sn1's valence shell holds 1.40 s and 2.92 p electrons, of which the p orbital along the axis of Vzz holds 1.10 electrons, and the two across it 0.91 each on average; Sn2's valence shell holds 1.40 s and 2.92 p electrons, of which the p orbital along the axis of Vzz holds 1.10 electrons, and the two across it 0.91 each on average; Sn3's valence shell holds 1.40 s and 3.04 p electrons, of which the p orbital along the axis of Vzz holds 1.04 electrons, and the two across it 1.00 each on average. These counts move charge from anions to cations, so they compare only between sites with like neighbours, and to about 0.03 electron. In our tests an imbalance of under 0.2 electron followed the gradient poorly. In a few test crystals an s electron was worth about +3.6 mm/s of shift, and a p electron −0.4."]}, "run_times": {"this_property": ["r²SCAN single point with electric field gradients, 2 runs (10 atoms): 25 s (968 k-points) and 47 s (1,960 k-points) on 16 vCPUs (AMD EPYC).", "r²SCAN single point (10 atoms, 432 k-points): 69 s on 4 vCPUs (AMD EPYC).", "Together these used 24 vCPU-minutes."]}}